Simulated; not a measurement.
{"material": "La(001) on NiSi₂(111) (fluorite structure)", "family": "metal films on ceramics with which they would react", "design": {"metal": "La(001)", "substrate": "NiSi2(111)"}, "interface": "La(001) on NiSi₂(111) (fluorite structure)", "metal_structure": "fcc", "model": "A clean film on a clean face, at 0 K. It is strained to a common cell with at least six of its atoms to a layer, and never to a smaller one or a multiple of that, even where the two lattices match, so it usually meets the face at many different sites. The work of adhesion is the work to part them, or twice the metal's surface energy if that is less. The contact angle follows from it by the Young–Dupré equation.", "method": "r²SCAN+rVV10 with PAW at 450 eV, in the DFT code. The learned potential PET-MAD searched for the face's reconstruction and the film's placing, and DFT relaxed the lowest that it found, with the ceramic's lower half held and the film's outer layers rigid. There is no dipole correction. Each material's crystal and surface energy, and an insulator's band edges, were calculated once beforehand, and aren't among this design's timed runs.", "check_against_measurements": {"summary": "This method failed its check. On 45 pairs that would react, changes in the work of adhesion were 1.3 J/m² from those of liquid drops, mostly read at second hand, where 0.45 was allowed and predicting none gives 0.94. Under half of the large changes had the right sign. The drops' works were divided by 0.78, for temperature. A real drop lies on the products of its reaction, while this film lies on the unreacted crystal. The angle was not scored, and the height and any barrier are unchecked.", "properties": {}}, "warnings": ["To fit the cell, the film is strained by over 7% in one direction, far more than a thick film would hold. The work to part is that strained film's, while the metal's surface energy, which sets the contact angle and caps the work of adhesion, is the unstrained one."], "caution": "Some of these results are doubtful; see the notes after them.", "work_of_adhesion_J_per_m2": 1.68, "work_to_part_J_per_m2": 3.09, "work_to_part_before_sides_relax_J_per_m2": 3.53, "work_to_part_by_PET_MAD_J_per_m2": 2.63, "given_back_as_sides_relax_J_per_m2": {"film": 0.38, "ceramic": 0.06}, "contact_angle_degrees": 0, "metal_surface_energy_J_per_m2": 0.84, "ceramic_surface_energy_mean_of_both_faces_J_per_m2": 1.33, "first_layer_above_highest_ceramic_atom_angstrom": 1.88, "first_layer_to_nearest_ceramic_atom": {"La–Si": {"least_angstrom": 2.86, "mean_angstrom": 2.91, "film_atoms": 8, "film_atoms_near_the_least": 8, "near_means_within_angstrom": 0.35}, "La–Ni": {"least_angstrom": 3.38, "mean_angstrom": 3.42, "film_atoms": 8, "film_atoms_near_the_least": 8, "near_means_within_angstrom": 0.35}}, "in_the_top_angstrom_of_a_cell_of_the_bare_face": "1 Si and 1 Ni", "area_angstrom2": 112.6, "film_principal_strains": [0.0902, -0.0559], "angle_as_laid_between_film_shortest_in_plane_bond_and_face_shortest_repeat_degrees": 19.1, "k_mesh": [3, 3, 1], "crystals": ["NiSi₂ is indexed in Fm-3m, with a = 5.376 Å, as DFT relaxed it. It started from the Crystallography Open Database's entry 1537763, which PET-MAD relaxed first."], "structure_relaxed_by_PET_MAD": {"cell_angstrom": [[11.405, 0.0, 0.0], [5.702, 9.877, 0.0], [0.0, 0.0, 28.719]], "elements": ["Si", "Si", "Si", "Si", "Si", "Si", "Si", "Si", "Si", "Ni", "Ni", "Ni", "Ni", "Ni", "Ni", "Ni", "Ni", "Ni", "Si", "Si", "Si", "Si", "Si", "Si", "Si", "Si", "Si", "Si", "Si", "Si", "Si", "Si", "Si", "Si", "Si", "Si", "Ni", "Ni", "Ni", "Ni", "Ni", "Ni", "Ni", "Ni", "Ni", "Si", "Si", "Si", "Si", "Si", "Si", "Si", "Si", "Si", "Si", "Si", "Si", "Si", "Si", "Si", "Si", "Si", "Si", "Ni", "Ni", "Ni", "Ni", "Ni", "Ni", "Ni", "Ni", "Ni", "Si", "Si", "Si", "Si", "Si", "Si", "Si", "Si", "Si", "La", "La", "La", "La", "La", "La", "La", "La", "La", "La", "La", "La", "La", "La", "La", "La", "La", "La", "La", "La", "La", "La", "La", "La", "La", "La", "La", "La", "La", "La", "La", "La"], "positions_angstrom": [[3.792, 2.19, 5.5], [5.692, 5.482, 5.5], [7.593, 8.774, 5.5], [7.593, 2.19, 5.5], [9.494, 5.482, 5.5], [11.395, 8.774, 5.5], [11.395, 2.19, 5.5], [13.295, 5.482, 5.5], [15.196, 8.774, 5.5], [1.894, 1.094, 6.205], [3.795, 4.387, 6.205], [5.696, 7.679, 6.205], [5.696, 1.094, 6.205], [7.597, 4.387, 6.205], [9.497, 7.679, 6.205], [9.497, 1.094, 6.205], [11.398, 4.387, 6.205], [13.299, 7.679, 6.205], [17.101, 9.874, 6.907], [13.299, 3.289, 6.907], [15.2, 6.582, 6.907], [9.498, 9.874, 6.907], [5.696, 3.289, 6.907], [7.597, 6.582, 6.907], [13.299, 9.874, 6.907], [9.498, 3.289, 6.907], [11.399, 6.582, 6.907], [1.898, 1.096, 8.491], [3.799, 4.388, 8.491], [5.7, 7.68, 8.491], [5.7, 1.096, 8.491], [7.601, 4.388, 8.491], [9.501, 7.68, 8.491], [9.501, 1.096, 8.491], [11.402, 4.388, 8.491], [13.303, 7.68, 8.491], [0.0, 0.0, 9.264], [1.901, 3.292, 9.264], [3.802, 6.584, 9.264], [3.802, 0.0, 9.264], [5.702, 3.292, 9.264], [7.603, 6.584, 9.264], [7.603, 0.0, 9.264], [9.504, 3.292, 9.264], [11.405, 6.584, 9.264], [3.795, 2.188, 10.002], [5.701, 5.487, 10.002], [7.608, 8.775, 10.031], [7.604, 2.193, 10.003], [9.501, 5.487, 10.044], [11.408, 8.782, 10.044], [11.402, 2.197, 10.029], [13.307, 5.483, 10.041], [15.205, 8.776, 10.03], [17.118, 9.876, 11.593], [13.308, 3.297, 11.603], [15.196, 6.572, 11.599], [9.523, 9.86, 11.603], [5.694, 3.281, 11.574], [7.603, 6.565, 11.604], [13.312, 9.88, 11.601], [9.498, 3.306, 11.602], [11.411, 6.589, 11.62], [3.784, 2.166, 12.3], [5.68, 5.473, 12.3], [7.613, 8.76, 12.348], [7.609, 2.197, 12.302], [9.474, 5.482, 12.368], [11.433, 8.805, 12.368], [11.405, 2.198, 12.346], [13.32, 5.472, 12.36], [15.224, 8.784, 12.347], [1.889, 1.069, 13.023], [3.865, 4.295, 13.084], [5.711, 7.648, 12.999], [5.701, 1.207, 13.09], [7.488, 4.34, 13.102], [9.541, 7.698, 13.06], [9.502, 1.116, 13.021], [11.384, 4.394, 13.037], [13.355, 7.677, 13.057], [13.252, 3.237, 15.016], [15.334, 6.407, 15.058], [17.034, 9.778, 15.048], [20.809, 3.326, 15.071], [19.057, 6.581, 15.02], [15.227, 0.126, 15.087], [11.521, 6.595, 15.077], [24.684, 9.95, 15.044], [9.776, 1.807, 17.892], [13.696, 4.102, 18.033], [14.491, 7.884, 18.058], [17.226, 3.139, 17.217], [18.139, 6.676, 18.05], [19.15, 10.23, 18.048], [21.48, 5.002, 18.077], [22.093, 8.884, 17.955], [11.676, 2.841, 20.604], [15.953, 5.31, 20.604], [16.666, 9.014, 20.604], [19.517, 4.076, 20.604], [20.23, 7.779, 20.604], [15.24, 1.606, 20.604], [12.389, 6.545, 20.604], [24.506, 10.248, 20.604], [9.538, 1.606, 23.219], [13.815, 4.076, 23.219], [14.527, 7.779, 23.219], [17.378, 2.841, 23.219], [18.091, 6.545, 23.219], [18.804, 10.248, 23.219], [21.655, 5.31, 23.219], [22.368, 9.014, 23.219]]}, "structure_relaxed_by_DFT": {"cell_angstrom": [[11.405, 0.0, 0.0], [5.702, 9.877, 0.0], [0.0, 0.0, 28.719]], "elements": ["Si", "Si", "Si", "Si", "Si", "Si", "Si", "Si", "Si", "Ni", "Ni", "Ni", "Ni", "Ni", "Ni", "Ni", "Ni", "Ni", "Si", "Si", "Si", "Si", "Si", "Si", "Si", "Si", "Si", "Si", "Si", "Si", "Si", "Si", "Si", "Si", "Si", "Si", "Ni", "Ni", "Ni", "Ni", "Ni", "Ni", "Ni", "Ni", "Ni", "Si", "Si", "Si", "Si", "Si", "Si", "Si", "Si", "Si", "Si", "Si", "Si", "Si", "Si", "Si", "Si", "Si", "Si", "Ni", "Ni", "Ni", "Ni", "Ni", "Ni", "Ni", "Ni", "Ni", "Si", "Si", "Si", "Si", "Si", "Si", "Si", "Si", "Si", "La", "La", "La", "La", "La", "La", "La", "La", "La", "La", "La", "La", "La", "La", "La", "La", "La", "La", "La", "La", "La", "La", "La", "La", "La", "La", "La", "La", "La", "La", "La", "La"], "positions_angstrom": [[3.792, 2.19, 5.5], [5.692, 5.482, 5.5], [7.593, 8.774, 5.5], [7.593, 2.19, 5.5], [9.494, 5.482, 5.5], [11.395, 8.774, 5.5], [11.395, 2.19, 5.5], [13.295, 5.482, 5.5], [15.196, 8.774, 5.5], [1.894, 1.094, 6.205], [3.795, 4.387, 6.205], [5.696, 7.679, 6.205], [5.696, 1.094, 6.205], [7.597, 4.387, 6.205], [9.497, 7.679, 6.205], [9.497, 1.094, 6.205], [11.398, 4.387, 6.205], [13.299, 7.679, 6.205], [17.101, 9.874, 6.907], [13.299, 3.289, 6.907], [15.2, 6.582, 6.907], [9.498, 9.874, 6.907], [5.696, 3.289, 6.907], [7.597, 6.582, 6.907], [13.299, 9.874, 6.907], [9.498, 3.289, 6.907], [11.399, 6.582, 6.907], [1.898, 1.096, 8.491], [3.799, 4.388, 8.491], [5.7, 7.68, 8.491], [5.7, 1.096, 8.491], [7.601, 4.388, 8.491], [9.501, 7.68, 8.491], [9.501, 1.096, 8.491], [11.402, 4.388, 8.491], [13.303, 7.68, 8.491], [0.0, 0.0, 9.264], [1.901, 3.292, 9.264], [3.802, 6.584, 9.264], [3.802, 0.0, 9.264], [5.702, 3.292, 9.264], [7.603, 6.584, 9.264], [7.603, 0.0, 9.264], [9.504, 3.292, 9.264], [11.405, 6.584, 9.264], [3.798, 2.188, 10.028], [5.702, 5.482, 10.029], [7.61, 8.77, 10.047], [7.603, 2.193, 10.031], [9.502, 5.485, 10.063], [11.412, 8.78, 10.065], [11.402, 2.2, 10.049], [13.309, 5.484, 10.06], [15.205, 8.775, 10.051], [17.124, 9.867, 11.59], [13.314, 3.292, 11.598], [15.209, 6.563, 11.598], [9.534, 9.848, 11.597], [5.697, 3.267, 11.59], [7.609, 6.545, 11.599], [13.315, 9.868, 11.602], [9.494, 3.298, 11.601], [11.418, 6.577, 11.614], [3.778, 2.148, 12.303], [5.694, 5.466, 12.303], [7.624, 8.746, 12.338], [7.613, 2.177, 12.307], [9.501, 5.478, 12.354], [11.443, 8.773, 12.361], [11.406, 2.194, 12.343], [13.324, 5.477, 12.351], [15.237, 8.773, 12.348], [1.889, 1.06, 13.028], [3.884, 4.284, 13.115], [5.727, 7.636, 13.028], [5.699, 1.193, 13.124], [7.494, 4.313, 13.146], [9.543, 7.682, 13.083], [9.5, 1.107, 13.038], [11.407, 4.392, 13.072], [13.366, 7.677, 13.102], [13.303, 3.229, 15.0], [15.334, 6.407, 15.037], [17.044, 9.79, 15.017], [20.864, 3.323, 15.04], [19.068, 6.534, 15.005], [15.215, 0.052, 15.04], [11.501, 6.595, 15.052], [24.679, 9.968, 15.049], [9.387, 1.781, 18.232], [13.69, 4.242, 18.223], [14.452, 7.986, 18.222], [17.193, 3.08, 17.253], [18.006, 6.704, 18.201], [18.614, 10.38, 18.146], [21.617, 5.554, 18.246], [22.31, 9.214, 18.285], [11.591, 2.972, 20.529], [15.867, 5.441, 20.529], [16.58, 9.145, 20.529], [19.431, 4.206, 20.529], [20.144, 7.91, 20.529], [15.155, 1.737, 20.529], [12.303, 6.676, 20.529], [24.421, 10.379, 20.529], [9.452, 1.737, 23.144], [13.729, 4.206, 23.144], [14.442, 7.91, 23.144], [17.293, 2.972, 23.144], [18.006, 6.676, 23.144], [18.718, 10.379, 23.144], [21.57, 5.441, 23.144], [22.282, 9.145, 23.144]]}, "work_of_adhesion_is_capped": "The calculated work to part is larger than the metal's own work of cohesion, so the work of adhesion is the latter. The work to part is the interface's, and a margin of under about 0.1 J/m² doesn't settle which would break first.", "notes_on_the_results": {"warnings": ["The first layer's atoms have moved sideways against one another by 1.3 Å in rms, so that layer has turned or rearranged under the rest of the film, and the results are for that structure. In PET-MAD this placing takes 2.63 J/m² to part, against a median of 2.54 for all 16.", "By PET-MAD's energies of known phases, these two would react, by 0.57 eV an atom. This is their contact before any new phase has grown."]}, "run_times": ["search of a film's placings with PET-MAD (113 atoms): 153 s on 16 vCPUs (AMD EPYC).", "r²SCAN+rVV10 relaxation of a slab, 6 runs (32 to 113 atoms): 41 to 1,723 s each on 16 vCPUs (AMD EPYC, Intel Xeon)."]}